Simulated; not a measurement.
{"step": "Si–H–Si → Si–Si + H on a nearby anion, in a cell of charge +1", "site": "a vacancy of O", "place": "0.1 Å into the Si₀.₂₅Ge₀.₇₅ from interface 1, relaxed Si₀.₂₅Ge₀.₇₅(001) under SiO₂", "stack": "SiO₂ on relaxed Si₀.₂₅Ge₀.₇₅(001)", "series": ["the reactions of one O vacancy (at O143, a vacancy of O) in a stack of SiO₂ on relaxed Si₀.₂₅Ge₀.₇₅(001), by the reagent"], "model": "The clean cell has 212 atoms and is 11.2 × 11.2 Å in the plane. It repeats 18 Å of Si₀.₂₅Ge₀.₇₅ and 12 Å of amorphous SiO₂, with no vacuum. In the plane the Si₀.₂₅Ge₀.₇₅ has r²SCAN's lattice constant (a = 5.611 Å). The alloy is ordered, but its atoms that bond to the film's anions are all Si, and those that bear H are Ge. Its band edges are those of a 16-atom cell of another order, which in r²SCAN lay within 0.06 eV (about 10% of the gap) of the mean of six random 64-atom ones. The film is one small, fully bonded network of about 2.2 g/cm³, which stands in for the glass. The channel's atoms with one, two and three bonds to O number 5, 2 and 1 at interface 1, and 4, 3 and 2 at interface 2. The cell has the bonds of a model of SiO₂ on relaxed Si₀.₅Ge₀.₅(001). That is one of 48 networks that were annealed by switching bonds under a model of springs, with four H atoms on chosen sorts of site. The learned potential PET-MAD relaxed the lowest, and r²SCAN chose among eight for a low energy, a clean gap, a small field in the channel and a usual density. The cell was aged until 47 anneals and pushes with PET-MAD proposed nothing that r²SCAN put 0.01 eV lower. r²SCAN then relaxed its atoms and its period. A real interface has many local structures, and this is only one. The alloy's order has two planes of pure Ge and two of half Ge in turn, which a trend with depth will follow.", "method": "Plane-wave PAW DFT in our DFT code, with waves that fade out about a cutoff of 510 eV and end at 561, the one k-point (¼, ¼, ¼) and 0.01 eV of Gaussian smearing. A model of springs sketched routes for this step, with its possible partners and the sides from which they meet. A learned potential followed those, and proposed 4 routes. The meta-GGA r²SCAN took a single point at each one's top, and relaxed the ends of each, with all atoms free in a fixed lattice. It ran a climbing-image nudged elastic band of five inner images on 2 of them, and the one with about the lowest top is given, with a preference for the named bonds and for low ends. The screened hybrid HSE06 then relaxed that route's ends and band again. The values in the double range-separated hybrid HISS are single points on HSE06's structures. A charge's periodic images are removed by this study's own solution of Komsa and Pasquarello's model for layered dielectrics. A band edge is the bulk's in the same functional, lined up by the potential in its layer. Every functional's start, top and end were solved with a search for lower electronic states. This is one step at one site of one model, and another mechanism can be lower. The energies have no vibrations, tunnelling or temperature.", "known_errors": "Against 10 measured activation energies of H₂'s reaction with dangling bonds and of the H's loss, with zero-point terms, HSE06 was 0.35 eV off on average (16% of their size). That missed our marks, but beat predicting no change between like cases. The others' mean misses were: HISS 0.36 eV (17%), r²SCAN 0.39 eV (18%). At the Si and Ge of a channel, its barriers counted from H₂ in the gas were on average 0.33 eV too low (21%), and its energies to free an H atom 0.48 eV too high (18%). Some of the measured barriers count from H₂ dissolved in the oxide, which could move that first error by 0.1 eV (6%) either way. Those are all in Si, SiGe, SiC or SiO₂, and no other material's, passivant's or step's energy was checked. In 162 cases drawn at random, a wider search from another seed found a top over 0.1 eV lower in r²SCAN for 11, by up to 1.05 eV (65% of its barrier). In 124 cases, VASP's r²SCAN barrier on the same structures differed by 0.01 eV on average (0.9%).", "notes": ["In r²SCAN another route's end, with the products placed otherwise, lies 0.16 eV under this one's, so the barrier from there is that much higher."], "conventions": "The reaction energy is the end's less the start's. Each is this route's own local minimum, with the reactants or the products side by side, and their lowest form can lie well under it. Atoms keep their numbers in the clean stack, but for added ones and the site's own H, which follow those, and z runs across the layers. Each near atom is given in one periodic image, so a bond may cross the cell's edge. An IAO charge is an atom's charge in our DFT code's intrinsic atomic orbitals. This thin cell's gap is wider than the bulk's, so it can hold a carrier on atoms that it would leave in a thick layer.", "bonds_in_HSE06": {"broken": ["Si103–H213", "Si105–H213"], "formed": ["Si103–Si105", "O186–H213"]}, "barrier_eV": {"HSE06": 1.92, "HISS": 2.15, "r²SCAN": 1.91}, "reverse_barrier_eV": {"HSE06": 1.23, "HISS": 1.44, "r²SCAN": 1.08}, "reaction_energy_eV": {"HSE06": 0.69, "HISS": 0.71, "r²SCAN": 0.83}, "agreement_of_the_functionals": {"spread_of_the_barrier": "0.24 eV, or 12% of HSE06's barrier", "all_give_the_reaction_energy_one_sign": true}, "paths": {"HSE06": {"distance_along_it_angstrom": [0.0, 0.81, 1.7, 2.48, 3.22, 3.85, 4.62], "uncorrected_energy_eV": [0.0, 0.09, 0.66, 1.89, 1.04, 0.73, 0.64], "lengths_angstrom": {"Si103–Si105": [3.28, 3.23, 2.92, 2.64, 2.49, 2.44, 2.42], "Si103–H213": [1.66, 1.66, 1.75, 2.17, 2.78, 3.12, 3.27], "Si105–H213": [1.63, 1.62, 1.6, 1.89, 2.35, 2.5, 2.51], "O186–H213": [3.27, 2.88, 2.15, 1.32, 0.98, 0.99, 1.02]}}, "r²SCAN": {"distance_along_it_angstrom": [0.0, 0.84, 1.62, 2.46, 3.22, 3.88, 4.58], "uncorrected_energy_eV": [0.0, 0.11, 0.62, 1.89, 1.12, 0.84, 0.78], "lengths_angstrom": {"Si103–Si105": [3.28, 3.22, 2.95, 2.63, 2.48, 2.44, 2.42], "Si103–H213": [1.67, 1.67, 1.76, 2.22, 2.83, 3.16, 3.27], "Si105–H213": [1.63, 1.61, 1.59, 1.88, 2.36, 2.49, 2.49], "O186–H213": [3.24, 2.84, 2.18, 1.31, 0.98, 1.0, 1.03]}}}, "hydrogen's_vibrations_in_r²SCAN": {"moving_atoms_with_all_others_held": ["H213"], "harmonic_modes_per_cm": {"start": [712, 774, 1756], "top": ["1295i", 868, 1303], "end": [883, 1348, 2363]}, "zero_point_energy_to_add_eV": {"barrier": {"H": -0.066, "D": -0.047}, "reverse_barrier": {"H": -0.15, "D": -0.106}, "reaction_energy": {"H": 0.084, "D": 0.059}}}, "rates": {"about": "Estimates as (kT/h) exp(−barrier/kT), with any zero-point term above, and with no entropy or tunnelling. They are for atoms that already lie as at that end, so the supply of a reactant isn't in them. A barrier under 0.15 eV has none, nor has a path with no top between its ends, or an end that is held or that lies over a dip. The isotope ratio is from the harmonic partition functions of the modes above. An error of 0.1 eV is a factor of 18 at 125 °C, and of 6 at 400 °C.", "forward at 125 °C": {"log10_per_second": {"HSE06": -10.5, "HISS": -13.5, "r²SCAN": -10.4}, "spread_in_decades": 3.1, "rate_over_that_with_D_for_every_moving_H": 1.9}, "forward at 400 °C": {"log10_per_second": {"HSE06": -0.7, "HISS": -2.5, "r²SCAN": -0.7}, "spread_in_decades": 1.8, "rate_over_that_with_D_for_every_moving_H": 1.6}, "reverse at 125 °C": {"log10_per_second": {"HSE06": -0.8, "HISS": -3.4, "r²SCAN": 1.1}, "spread_in_decades": 4.5, "rate_over_that_with_D_for_every_moving_H": 3.6}, "reverse at 400 °C": {"log10_per_second": {"HSE06": 5.1, "HISS": 3.5, "r²SCAN": 6.2}, "spread_in_decades": 2.7, "rate_over_that_with_D_for_every_moving_H": 2.2}}, "electrons_in_HSE06": {"gap of Si₀.₂₅Ge₀.₇₅, eV": 0.83, "start": {"iao_charges": {"H213": -0.21, "Si105": 1.31, "Si103": 0.81, "O186": -0.92}, "localised orbitals over the valence edge of Si₀.₂₅Ge₀.₇₅": [{"eV": 0.98, "spin": "both", "filling": 0.0, "largest_shares": {"Si103": 0.17, "H213": 0.1, "Si105": 0.06, "Ge87": 0.04}}]}, "top": {"iao_charges": {"H213": 0.23, "Si105": 1.04, "Si103": 0.56, "O186": -0.81}, "localised orbitals over the valence edge of Si₀.₂₅Ge₀.₇₅": [{"eV": 0.72, "spin": "both", "filling": 0.0, "largest_shares": {"Si103": 0.2, "H213": 0.16, "Si105": 0.08, "Si96": 0.06}}]}, "end": {"iao_charges": {"H213": 0.41, "Si105": 0.97, "Si103": 0.48, "O186": -0.77}}}, "ends_in_HSE06": {"start": [{"atom": "H213", "bonds_angstrom": {"Si105": 1.633, "Si103": 1.66}, "bond_angles_degrees": [169.5]}, {"atom": "Si105", "bonds_angstrom": {"O150": 1.602, "O209": 1.611, "H213": 1.633, "Ge102": 2.408}, "bond_angles_degrees": [96.3, 101.4, 104.3, 110.4, 112.2, 127.3]}, {"atom": "Si103", "bonds_angstrom": {"O201": 1.63, "H213": 1.66, "Si96": 2.358, "Ge95": 2.465}, "bond_angles_degrees": [98.2, 98.8, 109.9, 110.5, 113.3, 123.4]}, {"atom": "O186", "bonds_angstrom": {"Si123": 1.623, "Si139": 1.628}, "bond_angles_degrees": [126.4]}], "end": [{"atom": "H213", "bonds_angstrom": {"O186": 1.021}}, {"atom": "Si105", "bonds_angstrom": {"O209": 1.647, "O150": 1.711, "Ge102": 2.413, "Si103": 2.42}, "bond_angles_degrees": [98.9, 105.6, 107.0, 108.5, 108.7, 127.0]}, {"atom": "Si103", "bonds_angstrom": {"O201": 1.695, "Si96": 2.377, "Si105": 2.42, "Ge95": 2.479}, "bond_angles_degrees": [105.2, 105.6, 107.2, 111.9, 112.9, 114.0]}, {"atom": "O186", "bonds_angstrom": {"H213": 1.021, "Si139": 1.721, "Si123": 1.744}, "bond_angles_degrees": [113.8, 122.1, 123.6]}]}, "near_atoms_in_HSE06_angstrom": {"start": {"H213": [0.44, -0.79, -1.44], "O186": [-0.28, 0.84, 1.3], "Si105": [1.48, -1.66, -0.53], "Si103": [-0.38, 0.29, -2.4], "O201": [-0.9, 1.29, -1.22], "Si123": [-0.77, 1.99, 0.25], "O150": [0.58, -2.21, 0.67], "O209": [2.47, -0.5, 0.01], "Si139": [-0.51, 0.84, 2.91], "O193": [-1.93, -1.73, 1.31], "Si119": [-0.8, -2.87, 1.26], "O151": [0.27, 3.21, 0.3], "O159": [-0.57, -0.68, 3.44], "O156": [-2.22, 2.52, 0.74], "O169": [0.69, 1.53, 3.67], "O185": [-3.5, 0.38, 1.55], "O162": [-1.91, 1.65, 3.18], "Si124": [-3.02, 1.85, 2.0], "Si113": [4.09, -0.41, 0.25], "Ge95": [-1.86, -1.29, -3.58], "Si96": [1.12, 1.41, -3.83], "O179": [-1.25, -3.99, 0.23], "Ge102": [2.44, -2.92, -2.34], "O196": [2.58, 2.83, 2.46], "H106": [3.4, -3.93, -1.68], "O158": [4.63, -1.9, -0.08]}, "top, those over 0.1 Å from the start": {"H213": [0.0, 0.0, 0.0], "O186": [-0.37, 0.77, 1.0], "Si105": [1.21, -1.33, -0.6], "Si103": [-0.27, 0.22, -2.14], "O201": [-0.96, 1.53, -1.36], "Si123": [-0.84, 2.14, 0.13], "Si139": [-0.47, 0.77, 2.71], "O159": [-0.48, -0.7, 3.32], "O169": [0.79, 1.53, 3.28], "O162": [-1.83, 1.6, 3.03], "Ge95": [-1.79, -1.29, -3.47], "Si96": [1.14, 1.33, -3.73], "Ge102": [2.21, -2.7, -2.34], "O196": [2.8, 2.85, 2.48], "H106": [3.01, -3.62, -1.39]}, "end, those over 0.1 Å from the start": {"H213": [-0.07, -0.22, 1.03], "O186": [-0.35, 0.71, 1.33], "Si105": [1.24, -1.34, -0.81], "Si103": [-0.15, 0.05, -2.23], "O201": [-0.87, 1.18, -1.2], "O150": [0.36, -1.71, 0.61], "O209": [2.41, -0.39, -0.14], "Si139": [-0.59, 0.86, 3.02], "O193": [-2.09, -1.73, 1.3], "Si119": [-0.83, -2.72, 1.18], "O151": [0.35, 3.06, 0.37], "O169": [0.64, 1.64, 3.59], "Si113": [4.0, -0.42, 0.18], "O179": [-1.04, -3.84, 0.08], "Ge102": [2.34, -2.89, -2.28], "H106": [3.24, -3.87, -1.51], "O158": [4.54, -1.91, -0.16]}}, "other_routes_in_r²SCAN": ["Its top lies 0.21 eV over the given one's."], "run_times": ["r²SCAN relaxation in our DFT code (212 atoms): 55 s on 16 vCPUs (AMD EPYC).", "r²SCAN single point with a search for lower states in our DFT code, 4 runs (212 atoms): 140 to 300 s each on 16 vCPUs (AMD EPYC, Intel Xeon).", "sketches of the reaction's routes from a model of springs: 4 s on 2 vCPUs (AMD EPYC).", "searches for saddles and their ends with a learned potential, and not DFT (212 atoms): 18 s on one shared H100.", "r²SCAN single point in our DFT code, 4 runs (212 atoms): 67 to 129 s each on 16 vCPUs (AMD EPYC 9755, Intel Xeon 6975P-C, Intel Xeon Platinum 8259CL).", "r²SCAN relaxation of a reaction's end in our DFT code, 8 runs (212 atoms): 78 to 231 s each on 16 vCPUs (AMD EPYC, Intel Xeon).", "r²SCAN elastic band in our DFT code, 2 runs (212 atoms): 916 to 992 s each on 16 vCPUs (AMD EPYC).", "HSE06 relaxation in our DFT code (212 atoms): 328 s on 16 vCPUs (AMD EPYC).", "HSE06 single point with a search for lower states in our DFT code (212 atoms): 38 s on one H200.", "HSE06 relaxation of a reaction's end in our DFT code, 2 runs (212 atoms): 357 to 572 s each on 16 vCPUs (AMD EPYC, Intel Xeon).", "HSE06 elastic band in our DFT code (212 atoms): 3,227 s on 32 vCPUs (Intel Xeon).", "HSE06 single point with a search for lower states in our DFT code, 3 runs (212 atoms): 738 to 1,065 s each on 32 vCPUs (AMD EPYC).", "HISS single point with a search for lower states in our DFT code, 3 runs (212 atoms): 696 to 2,043 s each on 32 vCPUs (AMD EPYC, Intel Xeon).", "HISS single point with a search for lower states in our DFT code (212 atoms): 64 s on one H100.", "r²SCAN displacements of hydrogen in our DFT code, 3 runs (212 atoms): 227 to 309 s each on 16 vCPUs (AMD EPYC, Intel Xeon)."]}